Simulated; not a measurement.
{"formula": "Yb2Ti2O7", "space_group": "Fd-3m", "property": "relaxed structure and ground state", "method": {"name": "BEEF-vdW", "program": "VASP 6.6.1", "in_general": "The crystal is relaxed with density functional theory in VASP, a plane-wave PAW code, using BEEF-vdW, a nonlocal van der Waals functional that was trained on molecules, solids and surfaces, with spin. DFT starts from a learned potential's guess (PET-MAD or PET-OMat) where that lies near the starting structure, and from the starting structure too where the guess goes far. A few collinear magnetic orders are tried wherever a moment survives, and the relaxation keeps the starting symmetry unless such an order lowers it. All this is at 0 K, for perfectly ordered crystals, without zero-point energy, spin–orbit coupling or a Hubbard U. VASP gives the energies, forces and stresses, and our own optimiser moves the atoms and the cell, with the stress corrected for the finite cutoff.", "caveats": ["The ground state's runs didn't search the filling of the open d or f shell, so a state of lower energy, perhaps with a gap, may have been missed."]}, "notes": ["Yb's 4f electrons are in the valence. Functionals often place such levels poorly, and we haven't tested BEEF-vdW on them."], "structure": {"origin_choice": 2, "cell": {"a": 10.177}, "sites": [["Yb", "16c", 0, 0, 0], ["Ti", "16d", 0.5, 0.5, 0.5], ["O", "8a", 0.125, 0.125, 0.125], ["O", "48f", 0.4212, 0.125, 0.125]], "relaxed_in": "BEEF-vdW", "starting_structure": "a measured one from the Crystallography Open Database", "before_relaxation": {"space_group": "Fd-3m", "origin_choice": 2, "cell": {"a": 10.034}, "sites": [["Yb", "16c", 0, 0, 0], ["Ti", "16d", 0.5, 0.5, 0.5], ["O", "8a", 0.125, 0.125, 0.125], ["O", "48f", 0.419, 0.125, 0.125]]}}, "values": {"volume_Å3_per_atom": 11.98, "density_g_per_cm3": 6.98, "formation_energy_eV_per_atom": -3.03, "band_gap_eV": 0.0, "magnetic_order": "ferromagnetic", "net_spin_moment_μB_per_formula_unit": 2.0, "largest_atomic_spin_moment_μB": 0.74}, "measured": ["Measured at 293 K: a = 10.034 Å (Uno et al., Journal of the Ceramic Society of Japan 126, 341, 2018; COD 1549366). The relaxed volume is 4.3% larger. In the measured cell, the relaxed fractional coordinates put every atom within 0.03 Å of its measured place."], "notes_on_the_results": {"notes": ["Relaxed Yb₂Ti₂O₇: space group Fd-3m, 22 atoms in the primitive cell, 11.98 Å³ per atom, 6.98 g/cm³", "Neighbours: Yb has 8 O (2 at 2.20 and 6 at 2.50 Å, the nearest two 180° apart). Ti has 6 O at 1.97 Å [TiO₆ octahedron, angles 84 to 96°]. O1 has 4 Yb at 2.20 Å. O2 has 2 Ti at 1.97 Å (132° apart) and 2 Yb at 2.50 Å. The shortest Yb–Yb distance is 3.60 Å, Yb–Ti 3.60 Å and Ti–Ti 3.60 Å.", "Formation energy: −3.030 eV per atom, from fcc Yb (space group Fm-3m), hcp Ti (space group P6_3/mmc) and O₂ molecules.", "Magnetism: undecided, since the lowest states are too close to rank with confidence. The results here are for one of them, which is ferromagnetic, with a net moment of 2.00 μB per formula unit (μ₀M = 0.177 T). The moments within atomic spheres, whose radii are about 0.4 of each atom's shortest bond and so grow with it, are Yb 0.74, O1 0.12, O2 0.07 μB.", "This is the lowest state found from 14 collinear starts. On the structure relaxed from parallel spins, rougher runs with fewer k-points give the states these energies in meV per Yb, by the share of Yb–Yb pairs that are opposed: parallel, 0; 1/3 at 3.60 Å and 2/3 at 6.23 Å, +3.4; 2/3 at 3.60 Å and 1/3 at 6.23 Å, +4.2; 2/3 at 3.60 Å and 2/3 at 6.23 Å, +5.3. The list leaves out the state without moments, which lies at +162.", "Band gap (BEEF-vdW): none, or under 0.05 eV, as the valence and conduction bands touch or nearly do. The density of states at the Fermi level, averaged over about 0.1 eV, is 0.70 per eV per atom. Its spin polarisation is 100%, in favour of the minority spin. It is a half-metal: the majority spin has a gap of 2.80 eV, with the Fermi level 0.19 eV above the gap's lower edge."]}, "run_times": {"this_calculation": ["VASP, BEEF-vdW single point, 17 runs: from 2.0 min (22 atoms, 4×4×4 k-mesh, light settings) to 74 min (22 atoms, 4×4×4 k-mesh, spin-polarised, light settings) on 32 vCPUs, summing to 6.5 h.", "The learned potential PET-OMat, finite-difference Hessian to precondition DFT's relaxation (22 atoms): 8 s on 4 vCPUs (Intel Xeon).", "VASP, BEEF-vdW relaxation (22 atoms, 4×4×4 k-mesh, spin-polarised, 4 steps): 16 min on 32 vCPUs (Intel Xeon).", "VASP, BEEF-vdW single point with band energies (22 atoms, 6×6×6 k-mesh, bands at 38 k-points, spin-polarised): 37 min on 32 vCPUs (AMD EPYC).", "Together these used 235 vCPU-hours."]}}